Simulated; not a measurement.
{"formula": "SrPt4Si4", "space_group": "I4/m", "property": "relaxed structure and formation energy", "method": {"name": "r²SCAN", "program": "our DFT code", "known_error": "On alloys and other crystals with few anions or none in our tests, it missed measured formation enthalpies by 0.05 eV per atom and volumes by 1.5% on average. Its competing phases and elements may have used any of our builds. Put on one zero, their energies agreed within 0.13 meV per atom in nine of ten, but about one magnetic run in fifty ended in another state."}, "notes": ["A learned potential took the relaxation's first steps, and DFT finished it. No distortion of lower symmetry was looked for, except any that an order of spins or orbitals brings, so the crystal may be unstable against one.", "The values with spin–orbit coupling rest on a further run, with no atom moved. All the others leave it out. In our tests on six compounds, our DFT code and VASP differed by 0.01 eV per atom on average in the coupling's effect on the formation energy.", "The hull is built from a list of measured and predicted phases of these elements, in the same method. Most of those were relaxed by a learned potential and then loosely by DFT, which in a few left the potential's cell as it was.", "In our tests the cohesive energies of 22 transition metals missed by 0.4 eV per atom on average, and a compound carries its elements' errors in proportion.", "The states at the Fermi level are averaged over about 0.1 eV.", "The formation energy is relative to fcc Sr (ferromagnetic in r²SCAN, unlike the real metal; the moments lower that metal by about 8 meV per Sr atom), fcc Pt and diamond Si."], "values": {"formation_energy_eV_per_atom": -0.874, "energy_above_hull_meV_per_atom": 0, "cohesive_energy_eV_per_atom": 5.67, "band_gap_eV": 0.0, "states_at_fermi_level_per_eV_per_atom": 0.19, "unenhanced_sommerfeld_coefficient_mJ_per_K2_per_mol_of_atoms": 0.45, "density_g_per_cm3": 10.02, "volume_Å3_per_atom": 18.05, "magnetic_order": "none", "formation_energy_with_spin_orbit_eV_per_atom": -0.85, "band_gap_with_spin_orbit_eV": 0.0, "states_at_fermi_level_with_spin_orbit_per_eV_per_atom": 0.19, "dimensions_of_bonding": 3, "is_polar": false, "nearest_neighbours_Å": {"Pt–Si": 2.42, "Sr–Pt": 3.2}, "neighbours": {"Sr": "12 Pt (4 at 3.20 and 8 at 3.78 Å) and 4 Si at 3.37 Å", "Pt": "5 Si (3 at 2.42, 1 at 2.49 and 1 at 2.55 Å), 2 Pt at 2.92 Å and 3 Sr (1 at 3.20 and 2 at 3.78 Å) [4 more Pt at 3.74 Å]", "Si": "5 Pt (3 at 2.42, 1 at 2.49 and 1 at 2.55 Å), 5 Si (1 at 2.73 and 4 at 3.01 Å) and 1 Sr at 3.37 Å"}, "lowest_mixture_of_other_formulas": [{"formula": "SrPt2Si2", "space_group": "C2/c", "share_of_atoms": 0.556, "formation_energy_eV_per_atom": -1.004, "structure_is_from": "our own calculations"}, {"formula": "PtSi", "space_group": "Pnma", "share_of_atoms": 0.444, "formation_energy_eV_per_atom": -0.69, "structure_is_from": "the Materials Project"}], "energy_above_that_mixture_meV_per_atom": -10}, "structure": {"cell": {"a": 8.377, "c": 4.63}, "sites": [["Sr", "2a", 0, 0, 0], ["Pt", "8h", 0.1848, 0.3345, 0], ["Si", "8h", 0.1154, 0.6148, 0]], "relaxed_in": "r²SCAN", "before_relaxation": {"source": "a calculated one from the Alexandria database", "space_group": "I4/m", "cell": {"a": 8.424, "c": 4.661}, "sites": [["Sr", "2a", 0, 0, 0], ["Pt", "8h", 0.1852, 0.3351, 0], ["Si", "8h", 0.1148, 0.6154, 0]]}}, "notes_on_the_results": {"notes": ["Another structure of this formula, one from OQMD in space group I4, is level with the crystal, and has nearly the same volume.", "No lower state came from starting with parallel spins.", "Its electrons could fill whole bands, but these overlap the next by at least 0.88 eV."]}, "run_times": {"relaxation_and_ground_state": ["The learned potential PET-MAD, first guess at the structure, which DFT may not use (9 atoms): 8 s on 4 vCPUs (AMD EPYC).", "Our DFT code, r²SCAN single point, 5 runs (9 atoms): from 8 s (180 k-points, light settings) to 20 s (648 k-points) on 4 vCPUs (AMD EPYC), summing to 59 s.", "Our DFT code, r²SCAN relaxation (9 atoms, 256 k-points, 5 steps): 9 s on 16 vCPUs (AMD EPYC).", "Our DFT code, r²SCAN single point with band energies (9 atoms, 320 k-points, bands at 194 k-points): 9 s on 16 vCPUs (AMD EPYC).", "Our DFT code, r²SCAN single point with density of states (9 atoms, 192 k-points, 1,536-point k-mesh for the density of states): 8 s on 16 vCPUs (AMD EPYC).", "Our DFT code, r²SCAN+SOC single point with density of states (9 atoms, 192 k-points, 1,536-point k-mesh for the density of states): 31 s on 16 vCPUs (AMD EPYC).", "Together these used 20 vCPU-minutes."]}}